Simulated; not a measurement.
{"material": "amorphous SiO₂/largely crystalline HfO₂ with an oxide layer of 50% In and 50% Li", "family": "dipole layers between amorphous silica and largely crystalline hafnia", "design": {"dopant": "Li", "codopant": "In", "share": 50}, "added_cations_1e14_per_cm2": {"In": 3.63, "Li": 3.63}, "method": "Learned potentials made this structure. NEP89 quenched the two films, and PET-MAD relaxed them, and then, with every mass set to 25 u, melted the middle of the stack at 5000 K, held it at 3200 K for 4.5 ps, cooled it to 1400 K in 9 ps and then to 100 K, and relaxed it. r²SCAN at 500 eV (PAW, Γ point, dipole correction) then relaxed it for up to 12 steps, towards 0.12 eV/Å. Atoms tagged 0 stayed where the potentials put them, and those tagged 2 moved as one body. The undoped stacks' and crystalline oxides' values were calculated beforehand in the DFT code, with the same PAW files. A threshold shift is the vacuum step of a blank, which is the same stack with a layer of HfO₂, less this stack's.", "check_against_measurements": "This method missed its check: for six elements, differences between mean shifts were 0.32 V off, where 0.25 was allowed and predicting no change gives 0.44. That supports a large change's direction, and not its size. The other quantities are unchecked. No measured shift was compared for In. No measured shift was compared for Li.", "limits": "There is no silicon channel, gate metal or fixed charge, and the layer was put at the interface by hand. The potentials have no explicit long-range electrostatics. PET-MAD's energies favour large dipoles more than r²SCAN's do, so it probably exaggerates differences between layers. The slab's free faces can set its gap. The melt's height is fixed by an assumed volume for each oxide, which the added thickness mostly repeats.", "note": "This is one small glass. Its step scatters from glass to glass by 0.6 to 1.2 V, depending on the layer, so only the mean of many is a prediction. A state's shares are as the DFT code divides it among the atoms, and another division would give other shares.", "zero_of_the_shifts": "The blank only adds HfO₂ to HfO₂, which should shift nothing, yet its vacuum step lies 0.26 ± 0.05 V from that of the stack with no layer, for an unknown cause. So the zero of these shifts is unsure by about that much, and those from the blank were mostly more negative than the measured ones.", "threshold_shift_of_all_cells_V": {"mean": -0.662, "standard_error": 0.074, "cells": 127, "mean_from_the_stack_with_no_layer": -0.394}, "r2SCAN": {"vacuum_step_hafnia_less_silica_eV": -0.321, "slab_gap_eV": 2.967, "highest_filled_state_shares": {"O": 0.96, "Si": 0.0, "Hf": 0.04, "In": 0.0, "Li": 0.0}, "lowest_empty_state_shares": {"O": 0.53, "Si": 0.03, "Hf": 0.05, "In": 0.35, "Li": 0.03}, "threshold_shift_V": -0.825, "largest_force_left_eV_per_angstrom": 0.263, "dopants": {"In": {"effective_coordination_number": 4.53, "oxygen_bond_angstrom": 2.119, "share_of_its_oxygens_on_Si": 0.47, "share_of_its_oxygens_on_Hf": 0.58}, "Li": {"effective_coordination_number": 3.64, "oxygen_bond_angstrom": 2.047, "share_of_its_oxygens_on_Si": 0.5, "share_of_its_oxygens_on_Hf": 0.71}}, "Si_O_Si_bridges": 39, "oxygens_on_one_Si": 18, "O_O_bonds": 0}, "structure_from_the_learned_potentials": {"cell_angstrom": [10.5, 10.5, 28.0], "elements": "O O O O O O O O O Si O O Si Si O Si Si Si O O O O O O O Si O O O O O Si O O O O O O O O O O Si Si Si O Si O O O Si O O O Si Si O O Si Si Si O Si O Si Si O O Si O Si Si O Hf O O Hf Hf Hf O O Hf Hf O O O O Hf O O O O Hf Hf Hf Hf Hf O O O O Hf Hf O O O Hf O Hf O O O Hf Hf O O Hf O O Hf O Hf O O O Hf Hf O O O O O O Hf O O O O O O O O O O In O In O Li Li O O O O O In O In Li Li", "tags": "0110111011010100010100100010011100100001110011011111110100010000010011112111221212211112112211111122211222221222112122222212122111112212221211111111111111111111", "positions_angstrom": [[2.528, 2.356, 7.663], [2.494, 8.257, 10.775], [1.482, 3.089, 12.431], [9.384, 2.866, 5.39], [1.203, 0.389, 12.196], [1.152, 5.99, 10.57], [1.056, 2.183, 10.02], [5.701, 1.542, 8.048], [5.411, 1.859, 10.741], [1.534, 7.373, 9.813], [9.777, 0.232, 5.66], [0.073, 8.007, 9.615], [1.121, 2.605, 8.437], [0.816, 1.826, 11.608], [4.651, 5.591, 5.121], [5.046, 5.304, 8.275], [5.757, 1.38, 6.436], [10.4, 9.603, 9.416], [10.267, 6.33, 7.476], [9.654, 1.925, 11.911], [6.161, 8.542, 7.778], [0.676, 4.146, 8.281], [5.101, 6.543, 13.08], [8.3, 8.687, 6.109], [2.06, 7.514, 8.261], [2.782, 2.344, 6.045], [3.367, 0.394, 10.972], [6.246, 7.569, 5.335], [6.214, 5.723, 7.243], [9.417, 10.02, 10.602], [1.478, 10.122, 9.292], [0.746, 4.302, 13.242], [2.756, 3.814, 5.357], [6.211, 10.37, 5.961], [7.588, 2.705, 9.781], [10.495, 1.789, 7.596], [9.468, 9.701, 8.115], [2.093, 6.323, 5.951], [4.251, 1.66, 5.822], [4.219, 9.244, 9.22], [4.203, 1.837, 13.068], [6.592, 8.385, 10.372], [6.706, 8.83, 6.281], [8.045, 3.649, 5.977], [2.887, 9.688, 10.052], [7.824, 2.381, 13.541], [3.29, 5.213, 5.939], [6.938, 5.178, 11.798], [9.977, 4.724, 12.19], [4.941, 6.622, 9.291], [4.643, 0.923, 11.814], [5.38, 4.021, 9.216], [9.333, 7.166, 11.604], [10.363, 8.351, 14.084], [1.117, 7.121, 6.99], [8.926, 1.185, 13.27], [1.428, 1.684, 5.396], [7.371, 4.934, 5.149], [9.78, 4.975, 8.242], [3.885, 2.07, 14.666], [6.162, 5.963, 5.638], [6.855, 2.518, 6.0], [9.676, 9.382, 6.544], [8.59, 4.231, 7.417], [10.389, 1.69, 5.964], [5.491, 8.229, 9.191], [3.717, 4.89, 7.469], [0.492, 8.458, 6.299], [6.665, 5.994, 13.187], [9.252, 5.247, 9.755], [6.051, 2.493, 9.377], [10.063, 5.889, 11.022], [3.477, 9.137, 22.879], [3.549, 4.584, 17.017], [1.66, 9.027, 15.961], [3.738, 3.041, 18.719], [1.728, 2.737, 22.449], [1.729, 7.986, 22.447], [0.76, 2.22, 15.696], [6.98, 6.696, 22.816], [1.829, 3.255, 17.029], [3.478, 5.322, 21.349], [5.229, 7.985, 22.448], [7.326, 7.545, 13.191], [2.395, 1.297, 14.924], [10.254, 2.746, 18.784], [4.813, 9.513, 17.173], [10.482, 0.072, 21.348], [10.487, 8.008, 18.28], [1.638, 5.6, 13.594], [10.476, 3.887, 22.873], [5.227, 9.452, 21.06], [1.862, 2.367, 18.899], [3.572, 8.222, 16.487], [6.332, 0.063, 16.545], [1.055, 9.682, 17.899], [7.103, 3.439, 15.717], [7.586, 2.594, 18.851], [10.479, 6.698, 22.815], [3.48, 1.447, 22.822], [1.729, 4.201, 21.057], [8.198, 8.757, 11.538], [5.454, 8.625, 13.636], [8.731, 9.456, 21.056], [1.731, 1.474, 20.867], [8.732, 6.727, 20.861], [8.728, 2.735, 22.442], [10.479, 9.139, 22.873], [8.815, 4.28, 18.679], [6.976, 3.886, 22.869], [5.225, 1.473, 20.861], [6.98, 1.446, 22.812], [8.893, 1.15, 18.286], [1.459, 6.615, 18.654], [5.228, 6.724, 20.864], [0.02, 0.792, 16.906], [5.227, 2.736, 22.443], [8.728, 4.204, 21.054], [8.734, 1.476, 20.86], [10.478, 5.321, 21.347], [1.731, 6.723, 20.864], [6.979, 0.069, 21.347], [10.276, 10.485, 19.294], [3.479, 3.888, 22.875], [8.541, 4.271, 16.729], [6.978, 5.321, 21.347], [3.479, 0.07, 21.353], [10.436, 5.38, 19.263], [3.706, 8.723, 14.452], [8.309, 10.209, 12.977], [1.591, 6.006, 16.709], [2.402, 0.571, 18.501], [1.731, 9.45, 21.055], [8.73, 7.988, 22.444], [7.444, 10.251, 18.267], [3.478, 6.696, 22.819], [10.479, 1.446, 22.819], [5.226, 4.202, 21.053], [3.164, 5.488, 18.882], [6.979, 9.137, 22.872], [7.046, 5.094, 19.283], [10.112, 0.995, 14.354], [7.79, 1.592, 16.373], [6.963, 5.023, 14.421], [0.861, 6.93, 15.074], [6.656, 9.256, 15.105], [1.217, 9.976, 14.066], [2.578, 8.294, 18.269], [3.737, 5.483, 14.18], [8.483, 8.796, 14.44], [4.133, 6.332, 16.131], [0.072, 3.73, 14.586], [5.451, 10.11, 12.334], [3.641, 3.64, 15.015], [5.572, 3.932, 16.938], [5.714, 3.391, 19.016], [5.159, 1.48, 15.503], [8.049, 3.44, 11.642], [8.982, 8.193, 19.4], [5.272, 5.749, 11.06]]}, "structure_after_r2SCAN": {"cell_angstrom": [10.5, 10.5, 28.0], "elements": "O O O O O O O O O Si O O Si Si O Si Si Si O O O O O O O Si O O O O O Si O O O O O O O O O O Si Si Si O Si O O O Si O O O Si Si O O Si Si Si O Si O Si Si O O Si O Si Si O Hf O O Hf Hf Hf O O Hf Hf O O O O Hf O O O O Hf Hf Hf Hf Hf O O O O Hf Hf O O O Hf O Hf O O O Hf Hf O O Hf O O Hf O Hf O O O Hf Hf O O O O O O Hf O O O O O O O O O O In O In O Li Li O O O O O In O In Li Li", "tags": "0110111011010100010100100010011100100001110011011111110100010000010011112111221212211112112211111122211222221222112122222212122111112212221211111111111111111111", "positions_angstrom": [[2.528, 2.356, 7.663], [2.458, 8.321, 10.764], [1.29, 3.179, 12.439], [9.384, 2.866, 5.39], [1.167, 0.481, 12.16], [1.076, 6.026, 10.566], [1.034, 2.225, 10.014], [5.701, 1.542, 8.048], [5.414, 1.895, 10.738], [1.518, 7.397, 9.813], [9.777, 0.232, 5.66], [0.042, 8.0, 9.632], [1.121, 2.605, 8.437], [0.694, 1.891, 11.586], [4.651, 5.591, 5.121], [5.046, 5.304, 8.275], [5.757, 1.38, 6.436], [10.321, 9.591, 9.454], [10.267, 6.33, 7.476], [9.548, 1.943, 11.825], [6.161, 8.542, 7.778], [0.676, 4.146, 8.281], [4.755, 6.701, 12.945], [8.3, 8.687, 6.109], [2.06, 7.514, 8.261], [2.782, 2.344, 6.045], [3.286, 0.538, 10.792], [6.246, 7.569, 5.335], [6.214, 5.723, 7.243], [9.308, 9.969, 10.62], [1.385, 10.131, 9.274], [0.515, 4.434, 13.135], [2.756, 3.814, 5.357], [6.211, 10.37, 5.961], [7.571, 2.77, 9.721], [10.495, 1.789, 7.596], [9.468, 9.701, 8.115], [2.093, 6.323, 5.951], [4.251, 1.66, 5.822], [4.136, 9.262, 9.144], [3.978, 2.032, 12.938], [6.454, 8.474, 10.391], [6.706, 8.83, 6.281], [8.045, 3.649, 5.977], [2.824, 9.747, 9.991], [7.614, 2.454, 13.314], [3.29, 5.213, 5.939], [6.682, 5.295, 11.787], [9.789, 4.78, 12.047], [4.893, 6.645, 9.256], [4.481, 1.054, 11.756], [5.342, 4.022, 9.207], [9.176, 7.219, 11.59], [10.096, 8.558, 13.987], [1.117, 7.121, 6.99], [8.736, 1.291, 13.173], [1.428, 1.684, 5.396], [7.371, 4.934, 5.149], [9.78, 4.975, 8.242], [3.569, 2.362, 14.507], [6.162, 5.963, 5.638], [6.855, 2.518, 6.0], [9.676, 9.382, 6.544], [8.59, 4.231, 7.417], [10.389, 1.69, 5.964], [5.423, 8.263, 9.169], [3.717, 4.89, 7.469], [0.492, 8.458, 6.299], [6.305, 6.106, 13.148], [9.166, 5.346, 9.682], [6.036, 2.507, 9.361], [9.952, 6.001, 10.949], [2.603, 9.632, 22.766], [2.8, 4.971, 17.063], [1.238, 9.518, 16.034], [2.862, 3.409, 18.7], [0.854, 3.232, 22.336], [0.855, 8.481, 22.334], [0.572, 2.434, 15.46], [6.106, 7.192, 22.703], [1.216, 3.639, 16.898], [2.603, 5.817, 21.236], [4.354, 8.48, 22.335], [7.021, 7.622, 13.229], [2.218, 1.445, 14.841], [9.452, 3.205, 18.748], [4.31, 9.938, 17.015], [9.608, 0.567, 21.235], [9.875, 8.486, 18.181], [1.347, 5.782, 13.442], [9.602, 4.382, 22.76], [4.353, 9.947, 20.947], [1.034, 2.574, 18.716], [3.024, 8.59, 16.511], [5.922, 0.321, 16.377], [0.583, 10.051, 17.952], [6.374, 3.727, 15.876], [6.748, 2.903, 18.505], [9.605, 7.193, 22.702], [2.605, 1.942, 22.709], [0.855, 4.696, 20.944], [8.026, 8.804, 11.611], [5.014, 8.72, 13.618], [7.856, 9.951, 20.943], [0.856, 1.97, 20.754], [7.857, 7.222, 20.748], [7.854, 3.23, 22.329], [9.605, 9.634, 22.76], [7.984, 4.715, 18.646], [6.101, 4.38, 22.756], [4.351, 1.968, 20.748], [6.105, 1.941, 22.7], [8.287, 1.627, 18.089], [0.674, 6.993, 18.585], [4.354, 7.219, 20.751], [-0.13, 1.402, 17.05], [4.352, 3.231, 22.33], [7.854, 4.699, 20.941], [7.86, 1.971, 20.747], [9.604, 5.816, 21.234], [0.857, 7.218, 20.751], [6.104, 0.564, 21.234], [9.571, 10.926, 19.161], [2.604, 4.383, 22.762], [7.795, 4.758, 16.709], [6.103, 5.816, 21.234], [2.604, 0.565, 21.24], [9.576, 5.86, 19.133], [3.191, 8.981, 14.332], [8.085, 10.31, 12.956], [0.904, 6.28, 16.674], [1.923, 0.793, 18.845], [0.857, 9.945, 20.942], [7.856, 8.483, 22.331], [7.021, 10.503, 18.032], [2.604, 7.191, 22.706], [9.604, 1.941, 22.706], [4.352, 4.697, 20.94], [2.413, 5.89, 18.847], [6.105, 9.632, 22.76], [6.162, 5.403, 19.19], [9.885, 1.119, 14.322], [7.407, 1.886, 16.198], [6.336, 5.094, 14.387], [0.425, 7.003, 14.892], [6.228, 9.414, 15.032], [1.128, 10.064, 13.997], [2.012, 8.573, 18.252], [3.353, 5.701, 14.146], [8.151, 8.996, 14.467], [3.434, 6.68, 16.025], [-0.233, 3.957, 14.468], [5.148, 10.194, 12.347], [3.109, 3.874, 14.827], [4.778, 4.281, 16.973], [4.869, 3.642, 19.04], [4.888, 1.931, 15.394], [7.87, 3.577, 11.586], [8.193, 9.139, 19.04], [4.999, 5.81, 11.043]]}, "run_times": ["melt and quench of 2 cells with the learned potential PET-MAD, 64 runs (160 atoms): 4,083 to 8,524 s each on 4 vCPUs (AMD EPYC).", "r²SCAN relaxation, 127 runs (160 atoms): 105 to 904 s each on 16 vCPUs (AMD EPYC, Intel Xeon).", "HSE06 single point, 4 runs (160 atoms): 442 to 1,433 s each on 16 vCPUs (AMD EPYC, Intel Xeon)."]}